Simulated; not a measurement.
{"formula": "ScFeRh4Al2", "space_group": "P4/mmm", "property": "altermagnetism and spin splitting", "method": {"name": "r²SCAN", "program": "dft", "known_error": "Its classing of a given order agreed with a second analysis for all 137 antiferromagnets in our tests, so it is as sure as the calculated order and structure."}, "notes": ["The remaining notes are on the crystal's structure and ground state.", "r²SCAN can give a metal moments that are too large, or that the real one lacks, and can choose the wrong order."], "structure": {"cell": {"a": 4.288, "c": 6.098}, "sites": [["Sc", "1a", 0, 0, 0], ["Fe", "1d", 0.5, 0.5, 0.5], ["Rh", "4i", 0, 0.5, 0.2607], ["Al", "1b", 0, 0, 0.5], ["Al", "1c", 0.5, 0.5, 0]], "relaxed_in": "r²SCAN", "starting_structure": "a calculated one from the Open Quantum Materials Database"}, "values": {"is_altermagnet": false, "largest_spin_moment_within_a_sphere_μB": 3.41}, "ground_state": {"method": "r²SCAN", "program": "dft", "energy_above_hull_meV_per_atom": 0, "magnetic_order": "antiferromagnetic"}, "notes_on_the_results": {"notes": ["In the calculated order, spins are parallel out to 6.06 Å, and opposed in all of the Fe–Fe pairs at 6.10 Å and in all at 7.46 Å. The real crystal's pattern can be another.", "It isn't an altermagnet, since a translation takes one spin's atoms to the other's, which makes the two spins' bands the same at every k-point. None of the orders that were searched is one."]}}